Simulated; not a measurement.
{"formula": "C13H9ClO2", "space_group": "P-1", "property": "Bader charges", "method": {"name": "r²SCAN+rVV10, with Bader's analysis of the density", "program": "our DFT code", "known_error": "In our tests on over 100 crystals, our DFT code's and VASP's mean charges of an element differed by 0.01 e in the median, and by about 0.3 e at most, in perchlorates, where our DFT code's match a calculation with all the electrons."}, "notes": ["Sites are numbered by element in the order of the structure's list, and are given only where an element's atoms differ by 0.05 e or more.", "A Bader charge is not an oxidation state: in a salt it's usually smaller, and in an alloy it also counts how the atoms share the space.", "Our own script averages the atoms' charges, and gives any maximum of the density on a bond between two like atoms of a non-metal or metalloid to those atoms.", "The remaining notes are on the crystal's structure and ground state.", "In a crystal of molecules, the gap in r²SCAN+rVV10 was typically 35 to 45% narrower than by G₀W₀ in our tests."], "values": {"mean_charges_e": {"C": 0.15, "H": 0.08, "O": -1.21, "Cl": -0.26}, "charges_of_unlike_sites_e": {"C1": -0.02, "C2": 1.59, "C3": -0.02, "C4": -0.03, "C5": -0.03, "C6": 0.05, "C7": -0.04, "C8": -0.03, "C9": 0.04, "C10": 0.45, "C11": -0.02, "C12": -0.01, "C13": 0.01, "H1": 0.09, "H2": 0.07, "H3": 0.08, "H4": 0.08, "H5": 0.08, "H6": 0.07, "H7": 0.12, "H8": 0.08, "H9": 0.06, "O1": -1.23, "O2": -1.18}, "mean_basin_volumes_Å3": {"C": 10.3, "H": 6.3, "O": 15.5, "Cl": 30.1}}, "structure": {"cell": {"a": 5.936, "b": 8.275, "c": 11.254, "alpha": 108.43, "beta": 103.12, "gamma": 92.93}, "sites": [["C", "2i", 0.0064, 0.4869, 0.3446], ["C", "2i", 0.0561, 0.6989, 0.6853], ["C", "2i", 0.0844, 0.2316, 0.651], ["C", "2i", 0.1569, 0.4057, 0.6831], ["C", "2i", 0.149, 0.8354, 0.4078], ["C", "2i", 0.2405, 0.0309, 0.8981], ["C", "2i", 0.2409, 0.5542, 0.402], ["C", "2i", 0.3125, 0.7279, 0.4337], ["C", "2i", 0.3384, 0.2005, 0.9649], ["C", "2i", 0.3544, 0.9295, 0.8126], ["C", "2i", 0.3529, 0.8349, 0.1416], ["C", "2i", 0.4452, 0.0059, 0.2096], ["C", "2i", 0.4581, 0.7308, 0.0526], ["H", "2i", 0.0842, 0.9773, 0.9137], ["H", "2i", 0.2099, 0.1473, 0.6719], ["H", "2i", 0.2013, 0.9715, 0.4315], ["H", "2i", 0.1951, 0.7824, 0.1567], ["H", "2i", 0.3387, 0.4581, 0.7285], ["H", "2i", 0.3638, 0.4665, 0.4186], ["H", "2i", 0.3599, 0.0897, 0.2757], ["H", "2i", 0.381, 0.5998, -0.0036], ["H", "2i", 0.4954, 0.7785, 0.4776], ["O", "2i", 0.0739, 0.2062, 0.3474], ["O", "2i", 0.2813, 0.7542, 0.756], ["Cl", "2i", 0.207, 0.3291, 0.0777]], "relaxed_in": "r²SCAN+rVV10", "starting_structure": "a measured one from the Crystallography Open Database"}, "ground_state": {"method": "r²SCAN+rVV10", "program": "our DFT code", "energy_above_hull_meV_per_atom": 224, "magnetic_order": "none"}, "notes_on_the_results": {"notes": ["The remaining notes are on the crystal's structure and ground state.", "Its volume ends 8% smaller than in the measured structure from which it began. The calculation leaves out thermal and zero-point expansion."]}, "run_times": {"this_property": ["Our DFT code, r²SCAN+rVV10 single point with Bader charges (50 atoms, 84 k-points): 38 s on 16 vCPUs (Intel Xeon)."]}}